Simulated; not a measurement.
{"formula": "Ag4InAl2", "space_group": "P3m1", "property": "Bader charges", "method": {"name": "r²SCAN, with Bader's analysis of the density", "program": "our DFT code", "known_error": "In our tests on over 100 crystals, our DFT code's and VASP's mean charges of an element differed by 0.01 e in the median, and by about 0.3 e at most, in perchlorates, where our DFT code's match a calculation with all the electrons."}, "notes": ["Sites are numbered by element in the order of the structure's list, and are given only where an element's atoms differ by 0.05 e or more.", "A Bader charge is not an oxidation state: in a salt it's usually smaller, and in an alloy it also counts how the atoms share the space.", "Our own script averages the atoms' charges, and gives any maximum of the density on a bond between two like atoms of a non-metal or metalloid to those atoms.", "Electrons between the atoms, as in an electride, count as an atom's unless the density has a maximum there."], "values": {"mean_charges_e": {"Ag": -0.46, "In": 0.15, "Al": 0.85}, "charges_of_unlike_sites_e": {"Ag1": -0.8, "Ag2": -0.42, "Ag3": -0.09, "Ag4": -0.53}, "mean_basin_volumes_Å3": {"Ag": 19.7, "In": 19.8, "Al": 12.7}}, "structure": {"cell": {"a": 3.002, "c": 15.881}, "sites": [["Ag", "1a", 0, 0, 0], ["Ag", "1a", 0, 0, 0.2691], ["Ag", "1b", "1/3", "2/3", 0.4158], ["Ag", "1b", "1/3", "2/3", 0.7286], ["In", "1c", "2/3", "1/3", 0.571], ["Al", "1c", "2/3", "1/3", 0.1363], ["Al", "1c", "2/3", "1/3", 0.8632]], "relaxed_in": "r²SCAN", "starting_structure": "a calculated one from the Alexandria database"}, "ground_state": {"method": "r²SCAN", "program": "our DFT code", "energy_above_hull_meV_per_atom": 63, "magnetic_order": "none"}, "notes_on_the_results": {"notes": ["The remaining notes are on the crystal's structure and ground state.", "The crystal's relaxation began in space group Cm with 7 atoms in the primitive cell, and ended within 0.03 Å of the higher symmetry of space group P3m1."]}, "run_times": {"this_property": ["Our DFT code, r²SCAN single point with Bader charges (7 atoms, 784 k-points): 23 s on 16 vCPUs (AMD EPYC)."]}}